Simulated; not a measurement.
{"formula": "ZrNb3Ru4", "space_group": "Pmmm", "property": "plasma frequency and Fermi velocity", "method": {"name": "r²SCAN", "program": "The DFT code and BoltzTraP2 26.3.1", "known_error": "In our tests on 28 metals, its plasma frequencies missed the measured ones by 13% in the median and were mostly too high, most of all in the magnets Fe and FeSn, at 1.7 and 2.6 times the measured."}, "notes": ["BoltzTraP2 interpolated the bands from 1815 irreducible k-points. The sums over the Fermi surface are at 300 K, without spin–orbit coupling. The plasma frequency is Drude's, unscreened. All electrons are taken to have one mean free path λ, which isn't calculated. Correlations that make electrons heavier are left out.", "These are the figures of the magnetic order that is given, and can change much with that order."], "caution": "The crystal's structure or ground state is in some doubt; see the notes after the results.", "values": {"plasma_frequency_eV": 5.09, "rms_fermi_velocity_1e5_m_per_s": 3.95, "resistivity_times_mean_free_path_1e-16_ohm_m2": 8.41, "lowest_plasma_frequency_eV": 4.27, "highest_plasma_frequency_eV": 5.53, "resistivity_times_mean_free_path_along_best_axis_1e-16_ohm_m2": 7.21, "resistivity_times_mean_free_path_along_worst_axis_1e-16_ohm_m2": 11.7, "spin_polarisation_of_current_percent": 4}, "structure": {"cell": {"a": 3.164, "b": 4.527, "c": 9.041}, "sites": [["Zr", "1a", 0, 0, 0], ["Nb", "1c", 0, 0, 0.5], ["Nb", "2r", 0, 0.5, 0.254], ["Ru", "1f", 0.5, 0.5, 0], ["Ru", "1h", 0.5, 0.5, 0.5], ["Ru", "2s", 0.5, 0, 0.2571]], "relaxed_in": "r²SCAN", "starting_structure": "a calculated one from the Alexandria database"}, "ground_state": {"method": "r²SCAN", "program": "dft", "energy_above_hull_meV_per_atom": 81, "magnetic_order": "ferromagnetic"}, "notes_on_the_results": {"notes": ["The plasma frequency is 5.53 eV along a, 5.39 along b and 4.27 along c, with a root mean square of 5.09.", "The resistivity times λ is 7.21 × 10⁻¹⁶ Ω m² along a, 7.57 along b and 11.7 along c, with a harmonic mean of 8.41.", "The mean plasma frequency is 3.67 eV for the majority spin and 3.53 eV for the minority spin, which add in squares. In these sums the two spins have 0.79 and 0.24 states per eV and atom, with root-mean-square velocities of 3.25 and 5.71 × 10⁵ m/s. With one relaxation time, the current's spin polarisation is 4%, in favour of the majority spin.", "The remaining notes are on the crystal's structure and ground state.", "DFT often gives a metal weak moments that the real one lacks, so this one's may not be real.", "The ground state leaves out spin–orbit coupling, which is strong on Ru, and can change or remove the moments, and with them the order and any gap."]}, "run_times": {"this_property": ["r²SCAN single point with band energies, 11 runs (8 atoms, 640 k-points, spin-polarised): from 14 s (bands at 115 k-points) to 36 s (bands at 320 k-points) on 16 vCPUs (AMD EPYC), summing to 4.3 min.", "BoltzTraP2, band interpolation and Boltzmann transport, 4 runs (8 atoms): from 12 s (24 bands, 115 irreducible k-points) to 29 s (24 bands, 1,815 irreducible k-points) on 4 vCPUs (AMD EPYC), summing to 70 s.", "Together these used 73 vCPU-minutes."]}}